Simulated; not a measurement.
{"material": "Bi₂Te₂Se on ZrNBr", "family": "stacked monolayers of unlike semiconductors", "design": {"first": "ZrNBr", "second": "Bi2Te2Se"}, "what": "The band offsets of one monolayer on another. The barrier for an electron is the second sheet's conduction edge less the first's, and for a hole the first's valence edge less the second's. Where a sheet's two faces are of different elements, the one named last faces the other sheet. A polar sheet's free structure may be given either way up. No sheet's stability was tested. Structures are Cartesian, in Å.", "method": "The programs are VASP 6.6.1 (our patched build r9) and our DFT code, both without spin polarisation. Each free sheet is relaxed in r²SCAN+rVV10 in VASP, within its structure type, after a rough relaxation in PBEsol. Its band edges against the vacuum are from HSE06 in VASP, plus a shift by spin–orbit coupling. Its r²SCAN edges, which are given for comparison, are also VASP's, without the coupling. For ZrNBr, the spin–orbit shift is from r²SCAN in VASP. For Bi₂Te₂Se, the spin–orbit shift is the difference between HSE06's bands with and without the coupling, in our DFT code. That sheet's bands are then interpolated onto a finer k-mesh, with the help of r²SCAN's bands with the coupling, also from our DFT code. A slightly strained common cell gives the spacing, the binding and the dipole that joining makes, which is added to the offsets. The stack is relaxed in r²SCAN+rVV10 in VASP, with no dipole correction. Its binding and dipole are from single points in r²SCAN+rVV10 in our DFT code, with a dipole correction and without spin–orbit coupling. The common cell stands for a twisted or incommensurate stack, on which the spacing and binding depend. The sheets' mixing of states and screening of each other are left out, as are excitons, and an alloy is one ordered cell. The check against measurements used only VASP, with spin–orbit shifts from r²SCAN, so the steps in our DFT code are untested against measurement.", "check_against_measurements": {"summary": "No barrier for electrons was scored against a measurement in this family. Five between dichalcogenides of Mo, W or Pt were missed by 0.07 eV on average (Baranowski 2017, Li 2021, Catanzaro 2023, Zhao 2024, Zhang 2025). The one that was found for another sheet, from MoS₂ into BN, is converted from two measurements for holes that disagree (Xing 2020, Huberich 2026), and the calculation is 1.3 eV under their mean. The barrier for holes failed its check, mostly through doubtful measurements that it missed by up to 2.8 eV, as from WSe₂ into SnS₂ (Zribi 2019). It was 0.4 to 0.5 eV too small into BN from three dichalcogenides (Ulstrup 2019, Sushko 2020, Magorrian 2022), and 0.4 too large from MoSe₂ into PbI₂ (Xiao 2020). From WS₂ into GaS it is 0.97 eV, against 0.58 for stoichiometric GaS and 0.92 for a sulphur-poor film (Lu 2021). The least change below is a guess from those misses. No binding energy was checked.", "properties": {"barrier for electrons": {"bar": "unchecked", "least_change_taken_as_resolved": "0.6 eV"}}, "failed": {"barrier for holes": "an error in a change of 1.12 eV, against a bar of 0.35 and 1.07 for predicting no change, mostly through three doubtful measurements among nine"}}, "first": {"name": "ZrNBr", "formula": "ZrNBr", "structure_type": "like β-ZrNCl", "edges_against_the_facing_vacuum_eV": {"r2SCAN": {"valence": -6.582, "conduction": -4.626}, "HSE06": {"valence": -6.989, "conduction": -4.391}, "HSE06_with_spin_orbit_shift": {"valence": -6.968, "conduction": -4.389}}, "edges_in_this_cell's_zone": ["0.15 Å⁻¹ from Γ", "K"], "gap_eV": 2.579, "least_direct_gap_eV": 3.064, "vacuum_rise_from_far_to_facing_side_eV": -0.0, "before_relaxing": {"symbols": ["Br", "Zr", "N", "N", "Zr", "Br"], "cell": [[3.62, 0.0, 0.0], [-1.81, 3.135012, 0.0], [0.0, 0.0, 20.678366]], "positions": [[1.81, 1.045004, 7.0], [0.0, 0.0, 9.039183], [-0.0, 2.090008, 9.489183], [0.0, 0.0, 11.189183], [-0.0, 2.090008, 11.639183], [1.81, 1.045004, 13.678366]]}, "relaxed": {"symbols": ["Br", "Zr", "N", "N", "Zr", "Br"], "cell": [[3.643729, 0.0, 0.0], [-1.821864, 3.155562, 0.0], [0.0, 0.0, 20.557215]], "positions": [[1.821864, 1.051854, 7.0], [0.0, -0.0, 8.977796], [0.0, 2.103708, 9.415787], [0.0, -0.0, 11.141428], [0.0, 2.103708, 11.579419], [1.821864, 1.051854, 13.557215]]}}, "second": {"name": "Bi2Te2Se", "formula": "Bi2Te2Se", "structure_type": "five planes, like Bi₂Te₃", "edges_against_the_facing_vacuum_eV": {"r2SCAN": {"valence": -5.644, "conduction": -4.463}, "HSE06": {"valence": -5.813, "conduction": -4.451}, "HSE06_with_spin_orbit_shift": {"valence": -5.609, "conduction": -5.103}}, "edges_in_this_cell's_zone": ["0.14 Å⁻¹ from Γ", "Γ"], "gap_eV": 0.506, "least_direct_gap_eV": 0.747, "vacuum_rise_from_far_to_facing_side_eV": 0.0, "before_relaxing": {"symbols": ["Te", "Bi", "Se", "Bi", "Te"], "cell": [[4.5, 0.0, 0.0], [-2.25, 3.897114, 0.0], [0.0, 0.0, 19.19308]], "positions": [[0.0, 0.0, 7.0], [0.0, 2.598076, 8.5], [2.25, 1.299038, 9.59654], [0.0, 0.0, 10.69308], [0.0, 2.598076, 12.19308]]}, "relaxed": {"symbols": ["Te", "Bi", "Se", "Bi", "Te"], "cell": [[4.287766, 0.0, 0.0], [-2.143883, 3.713314, 0.0], [0.0, 0.0, 21.246226]], "positions": [[0.0, 0.0, 7.0], [0.0, 2.475543, 8.760946], [2.143883, 1.237771, 10.623113], [-0.0, 0.0, 12.48528], [0.0, 2.475543, 14.246226]]}}, "alignment": "type I, with both carriers lowest in Bi₂Te₂Se", "barriers_from_first_into_second_eV": {"electron": -0.645, "hole": -1.428}, "stack": {"principal_strains": [[0.0096, 0.0096], [-0.0093, -0.0093]], "spacing_A": 3.591, "rigid_binding_meV_per_A2": 12.86, "rise_of_second_sheet_by_the_dipole_eV": 0.069, "before_relaxing": {"symbols": ["Br", "Zr", "N", "N", "Zr", "Br", "Br", "Zr", "N", "N", "Zr", "Br", "Br", "Zr", "N", "N", "Zr", "Br", "Br", "Zr", "N", "N", "Zr", "Br", "Te", "Bi", "Se", "Bi", "Te", "Te", "Bi", "Se", "Bi", "Te", "Te", "Bi", "Se", "Bi", "Te"], "cell": [[7.357372, 0.0, 0.0], [-3.678686, 6.371671, 0.0], [0.0, 0.0, 31.268441]], "positions": [[1.839342, 1.061945, 7.0], [0.0, 0.0, 8.977796], [-0.0, 2.12389, 9.415787], [0.0, 0.0, 11.141428], [-0.0, 2.12389, 11.579419], [1.839342, 1.061945, 13.557215], [-0.0, 4.247781, 7.0], [-1.839343, 3.185836, 8.977796], [-1.839343, 5.309726, 9.415787], [-1.839343, 3.185836, 11.141428], [-1.839343, 5.309726, 11.579419], [-0.0, 4.247781, 13.557215], [5.518029, 1.061945, 7.0], [3.678686, 0.0, 8.977796], [3.678686, 2.12389, 9.415787], [3.678686, 0.0, 11.141428], [3.678686, 2.12389, 11.579419], [5.518029, 1.061945, 13.557215], [3.678686, 4.247781, 7.0], [1.839343, 3.185836, 8.977796], [1.839343, 5.309726, 9.415787], [1.839343, 3.185836, 11.141428], [1.839343, 5.309726, 11.579419], [3.678686, 4.247781, 13.557215], [3.988686, 2.29389, 24.268441], [2.762457, 0.17, 22.507495], [1.536229, 2.293891, 20.645328], [3.988686, 2.29389, 18.783161], [2.762457, 0.17, 17.022215], [0.31, 4.417781, 24.268441], [-0.916229, 2.29389, 22.507495], [-2.142457, 4.417781, 20.645328], [0.31, 4.417781, 18.783161], [-0.916229, 2.29389, 17.022215], [0.31, 0.17, 24.268441], [2.762457, 4.417781, 22.507495], [5.214915, 0.17, 20.645328], [0.31, 0.17, 18.783161], [2.762457, 4.417781, 17.022215]]}, "relaxed": {"symbols": ["Br", "Zr", "N", "N", "Zr", "Br", "Br", "Zr", "N", "N", "Zr", "Br", "Br", "Zr", "N", "N", "Zr", "Br", "Br", "Zr", "N", "N", "Zr", "Br", "Te", "Bi", "Se", "Bi", "Te", "Te", "Bi", "Se", "Bi", "Te", "Te", "Bi", "Se", "Bi", "Te"], "cell": [[7.357372, 0.0, 0.0], [-3.678686, 6.371671, 0.0], [0.0, 0.0, 31.386788]], "positions": [[1.83959, 1.061798, 7.000004], [-0.000356, 0.000671, 8.967229], [0.000695, 2.123717, 9.393615], [-0.000526, 0.000456, 11.112951], [6.6e-05, 2.123901, 11.54173], [1.830813, 1.069865, 13.503183], [9e-06, 4.247744, 7.000084], [-1.838149, 3.185491, 8.967291], [-1.839543, 5.309312, 9.393795], [-1.837192, 3.184788, 11.113162], [-1.839065, 5.309625, 11.53815], [0.002162, 4.249389, 13.518394], [5.51809, 1.062022, 7.00003], [3.678666, -0.000738, 8.9674], [3.678878, 2.123968, 9.393946], [3.678079, -0.000521, 11.113584], [3.67882, 2.123688, 11.537434], [5.512964, 1.053999, 13.509749], [3.678602, 4.247725, 7.0], [1.838561, 3.186124, 8.967389], [1.839011, 5.310034, 9.393774], [1.838737, 3.186654, 11.11333], [1.839075, 5.309838, 11.538883], [3.69044, 4.245753, 13.492899], [3.988443, 2.29398, 24.386202], [2.762164, 0.170565, 22.610617], [1.537678, 2.291978, 20.741665], [3.989635, 2.292304, 18.874296], [2.769667, 0.16242, 17.095733], [0.310008, 4.417756, 24.386788], [-0.916417, 2.293901, 22.610222], [-2.14656, 4.41782, 20.741847], [0.308653, 4.417781, 18.874938], [-0.911737, 2.299581, 17.092112], [0.310371, 0.169753, 24.386245], [2.763253, 4.417725, 22.609302], [5.216412, 0.172688, 20.739255], [0.30984, 0.171509, 18.873792], [2.75045, 4.420006, 17.104421]]}}, "run_times": ["HSE06 bands of a free sheet in our DFT code, on 12×12 k-points (5 atoms): 20 s on 16 vCPUs (Intel Xeon).", "HSE06 bands of a free sheet with spin–orbit coupling in our DFT code, on 12×12 k-points (5 atoms): 940 s on 16 vCPUs (Intel Xeon).", "r²SCAN bands of a free sheet with spin–orbit coupling in our DFT code, on 24×24 k-points (5 atoms): 44 s on 16 vCPUs (AMD EPYC).", "single point in r²SCAN+rVV10, in our DFT code, 3 runs (15 to 39 atoms): 13 to 108 s each on 8 vCPUs (AMD EPYC, Intel Xeon)."]}